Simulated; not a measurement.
{"fragment": "CH3C(CH2)NC(CH3)NCH(CH2)CH2", "formula": "C8H13N2", "face": "NiAl(100)", "about": "Part of a network of reactions for the thermal atomic layer deposition of NiAl on itself. The slab was cut from the crystal at rev-vdW-DF2's lattice (a = 2.881 Å), and is 8.6 Å thick, with its lowest 57% of atoms held and Al outermost. In rev-vdW-DF2 its surface energy is 26% above that of the lowest face that was tried, (110), at chemical potentials midway between those of the film's equilibria with its two neighbouring solids. In rev-vdW-DF2's tests of this slab with Cl, CO and an adatom, a finer k-mesh than the energies' moved an energy of adsorption by up to 0.02 eV (1.4%), a wider cell (where the site was the same) by 0.007 eV (0.4%), and more held layers by 0.03 eV (1.9%), where the percentages are of those energies' mean size.", "method": "Plane-wave PAW DFT. rev-vdW-DF2 made the structures and vibrations, from starts that learned potentials proposed, and r²SCAN+rVV10, optB88-vdW and RPBE are single points on those structures. optB88-vdW is close kin to rev-vdW-DF2, so their agreement shows little, and RPBE has no dispersion, so it binds large fragments too weakly. A star marks what is adsorbed. Each fragment is alone in its cell on a clean face, where a film that grows is crowded and rough. Energies are electronic, with no zero-point energy unless they say so. The slab is Al72Ni54, with its lowest 72 atoms held, in a cell of 1.49 nm² by 27.5 Å, with a dipole correction. Its k-mesh is 2×2 shifted for structures and 3×3 shifted for energies, which are extrapolated from a Gaussian smearing of 0.2 eV. Each energy had a search for lower electronic states. rev-vdW-DF2's also tested for a magnet, and the other methods have spin only where it found one. Free molecules and solids were relaxed in rev-vdW-DF2 too, in cells and meshes of their own, and each method has one cutoff for them and the slab. Atoms count as bonded within 1.22 times the sum of their covalent radii plus 0.1 Å, and hollows of different stacking aren't told apart. Wavenumbers are with the slab held still, so by the reduced mass the stretch of a bond to one of its atoms is too low, by up to about half where that atom is much the lighter.", "search": "The learned potential PET-MAD relaxed 112 starts, which were made by docking it at random sites. It then tried 96 changes to the lowest. Another learned potential relaxed 144 more starts. DFT relaxed 4 of the proposed structures.", "known_errors": ["Against 9 binding energies of H, O and small molecules on Ru, Rh and Ir, derived from measurements, the mean absolute error was 0.33 eV (29% of the mean size) in rev-vdW-DF2, 0.49 (43%) in r²SCAN+rVV10, 0.33 (29%) in optB88-vdW and 0.29 (25%) in RPBE. In rev-vdW-DF2, all of them were too strong. RPBE's error is mostly that of NH₃ and two alkanes, which it binds too weakly or not at all. In rev-vdW-DF2, 7 differences between them of over 0.2 eV (0.61 on average) were 25% off, and 100% had the right sign. So rev-vdW-DF2 missed our pass mark (0.2 eV and 25%, with differences under 50% off and 85% right in sign). Trends between faces are barely tested. No measured case had a halogen, a precursor or a large ligand, or was on Mo or a compound.", "A random 75 early fragments were searched again, about three times as hard and from another seed. In rev-vdW-DF2 that found a state over 0.1 eV lower (3% of a mean formation energy) in 6 of them, by at most 0.8 eV. The larger ones among them had had about 50 to 65 starts on PET-MAD, where later ones have 112."], "first_starts_that_became_something_else_on_PET-MAD": {"cyclo[C(CH2)(CH3)CH2CH(CH2)NC(CH3)N]*": 9, "cyclo[CH(NC(CH3)(NC(CH2)(CH3)))CH2CH2]*": 8, "CH3C(CH2)NC(CH3)N* + CH2CHCH2*": 7, "cyclo[C(CH3)(NC(CH2)(CH3))CH2CH(CH2)N]*": 5, "others": 11}, "formation_energy_eV": {"reaction": "8 CH4(g) + 2 NH3(g) → CH3C(CH2)NC(CH3)NCH(CH2)CH2* + 12.5 H2(g)", "rev-vdW-DF2": 4.48, "r²SCAN+rVV10": 5.29, "optB88-vdW": 4.17, "RPBE": 7.91, "range": "3.74 eV, 68% of their mean size (1.12 eV without RPBE)", "signs": "agree"}, "in_rev-vdW-DF2": {"bonded": "C to 1 Al (×4); N to 1 Al (×2)", "bonds_to_the_slab_Å": {"C1–Al(s)": [2.04], "C4–Al(s)": [2.05], "N9–Al(s)": [1.9], "N15–Al(s)": [1.94], "C18–Al(s)": [2.05], "C21–Al(s)": [2.04]}, "own_bonds_Å": {"C1–C4": 1.55, "C4–C5": 1.53, "C4–N9": 1.52, "N9–C10": 1.38, "C10–C11": 1.5, "C10–N15": 1.31, "N15–C16": 1.48, "C16–C18": 1.55, "C16–C21": 1.55}, "bader_charge_e": -3.67, "bader_charges_e": {"C1": -0.64, "C4": -0.27, "C5": 0.02, "N9": -1.37, "C10": 1.01, "C11": 0.01, "N15": -1.39, "C16": 0.34, "C18": -0.64, "C21": -0.63}, "work_function_eV": {"clean": 4.24, "with_it": 3.77}, "largest_move_of_a_slab_atom_Å": 0.2, "poses_and_their_eV_above_it_on_the_structures_mesh": [["C to 1 Al (×4); N to 1 Al (×2)", 0.0], ["C to 1 Al (×5); N to 1 Al; N to 2 Al", 0.15], ["C to 1 Al (×4); N to 1 Al; N to 2 Al", 0.17], ["C to 1 Al (×3); N to 1 Al (×2)", 0.54]], "structure_Å": "C1 0.00 0.00 1.97; H2 0.78 0.11 2.75; H3 -0.82 0.68 2.26; C4 -0.57 -1.44 1.88; C5 -1.51 -1.80 3.02; H6 -1.81 -2.86 2.97; H7 -1.08 -1.60 4.02; H8 -2.43 -1.20 2.96; N9 0.58 -2.42 1.69; C10 1.69 -2.14 2.45; C11 1.66 -2.34 3.94; H12 0.68 -2.70 4.25; H13 2.42 -3.09 4.23; H14 1.90 -1.41 4.49; N15 2.76 -1.70 1.83; C16 4.09 -1.55 2.45; H17 3.95 -1.56 3.55; C18 4.67 -0.16 2.08; H19 5.70 -0.11 2.47; H20 4.10 0.60 2.65; C21 4.91 -2.79 2.05; H22 4.58 -3.64 2.67; H23 5.97 -2.64 2.32; Al(s) 0.60 0.60 0.11; Al(s) -1.45 -1.41 0.02; Al(s) 0.62 -3.37 0.04; Al(s) 2.61 -1.44 -0.08; Al(s) 4.68 0.48 0.14; Al(s) 4.73 -3.39 0.10"}, "run_times": ["a search for a fragment's poses with the learned potential PET-MAD (149 atoms): 1,278 s on 16 vCPUs (Intel Xeon).", "relaxations with a learned potential, and not DFT (149 atoms): 42 s on one shared H100.", "rev-vdW-DF2 relaxation of a slab, 5 runs (126 to 149 atoms): 69 to 559 s each on 16 vCPUs (AMD EPYC, Intel Xeon).", "rev-vdW-DF2 single point on a slab, with a search for lower electronic states, 3 runs (126 to 149 atoms): 41 to 721 s each on 16 vCPUs (AMD EPYC).", "r²SCAN+rVV10 single point on a slab, with a search for lower electronic states, 2 runs (126 to 149 atoms): 311 to 871 s each on 16 vCPUs (Intel Xeon).", "optB88-vdW single point on a slab, with a search for lower electronic states, 2 runs (126 to 149 atoms): 129 to 259 s each on 16 vCPUs (AMD EPYC, Intel Xeon).", "RPBE single point on a slab, with a search for lower electronic states, 2 runs (126 to 149 atoms): 140 to 196 s each on 16 vCPUs (Intel Xeon).", "rev-vdW-DF2 force constants of an adsorbate by finite differences in the DFT code, 4 runs (149 atoms): 1,123 to 2,815 s each on 16 vCPUs (AMD EPYC, Intel Xeon)."]}